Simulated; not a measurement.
{"formula": "YSc5", "space_group": "Cm", "property": "magnetic moments under pressure", "method": {"name": "r²SCAN, from cells of slightly less and more volume with the shape and atoms relaxed, at 0 K", "program": "dft", "known_error": "In our tests of r²SCAN on three strongly magnetic metals, the net moment's fall with pressure was within 12% of the measured one in two of them, but three times too small in YFe₂, and in 29 crystals whose d ln m/d ln V was 1 or more, another meta-GGA found no magnetic order in half, and typically differed by a factor of two in the rest."}, "notes": ["The remaining notes are on the crystal's structure and ground state.", "r²SCAN can give a metal moments that are too large, or that the real one lacks, and can choose the wrong order."], "caution": "The crystal's structure or ground state is in some doubt; see the notes after the results.", "values": {"log_moment_slope_with_log_volume": 0.04, "hydrostatic_bulk_modulus_GPa": 53.1}, "structure": {"cell": {"a": 12.309, "b": 3.357, "c": 7.935, "beta": 105.12}, "sites": [["Y", "2a", 0, 0, 0], ["Sc", "2a", 0.0523, 0, 0.604], ["Sc", "2a", 0.3282, 0, 0.6571], ["Sc", "2a", 0.3832, 0, 0.2801], ["Sc", "2a", 0.6667, 0, 0.3363], ["Sc", "2a", 0.7236, 0, 0.9374]], "relaxed_in": "r²SCAN", "starting_structure": "a calculated one from the Alexandria database"}, "ground_state": {"method": "r²SCAN", "program": "dft", "energy_above_hull_meV_per_atom": 28, "magnetic_order": "ferromagnetic", "kind_of_order_is_decided_in_this_method": false}, "notes_on_the_results": {"notes": ["With 2% less and more volume (steps of 0.02 in ln V), and the shape and atoms relaxed, in the same magnetic order, the pressure changes by +1.10 and −1.03 GPa, which is a bulk modulus of 53.1 GPa. Each 1% of volume changes a by 0.34%, b by 0.34% and c by 0.32%, and the angles too.", "The integral of the spin density's size, which is 0.69 μB per atom, changes by −0.11% when squeezed and by +0.05% when stretched, so d ln m/d ln V is 0.04. The net moment changes by −0.005 and +0.003 μB per formula unit.", "The remaining notes are on the crystal's structure and ground state.", "The magnetic order is undecided, since the lowest states are too close to rank with confidence."]}, "run_times": {"this_property": ["r²SCAN relaxation in a fixed cell, 7 runs (6 atoms, 648 k-points, spin-polarised): from 49 s (2 steps) to 98 s (3 steps) on 16 vCPUs (AMD EPYC), summing to 8.6 min."]}}